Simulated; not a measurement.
{"material": "monolayer WSi₂N₄ on Sb(01-12)", "family": "contacts to monolayer semiconductors", "design": {"channel": "WSi2N4", "contact": "Sb", "face": "(01-12)"}, "system": "monolayer WSi₂N₄ on Sb(01-12)", "channel": "WSi₂N₄", "contact": "Sb", "contact_structure": "arsenic type", "contact_face": "(01-12)", "method": "One unstrained sheet on a slab of the contact, relaxed in r²SCAN+rVV10 by our DFT code, with 0.1 eV of Gaussian smearing, from a structure that the learned potential PET-MAD had chosen and relaxed. The free sheet's HSE06 band edges, with spin–orbit shifts from r²SCAN in VASP, are placed by the electrostatic potential at the sheet's innermost atoms. The values are the cells' weighted mean.", "check_against_measurements": {"summary": "Against published spectra of 18 monolayers on clean conductors (such as those of Bruix et al.), hole barriers were 0.20 eV off (root mean square, and 0.64 at worst), and the change from one channel to another 0.13 eV off, while three monolayer transistors' electron barriers (Xing et al. and Liu et al.) were 0.16 to 0.63 eV under the calculated ones. The change from one contact to another is much less sure: in those spectra it was 0.23 eV off, no better than predicting no change (0.20), and in devices, mostly of thicker flakes that were calculated as one sheet, it was 0.34 eV off against 0.42, a gain that rests on one laboratory's series, with only 5 of 14 large calculated changes measured at half their size or more. One more measured contact gave no result, as its relaxation didn't settle. A later comparison, with one spectrum each of MoSSe, WSSe, PtTe₂, phosphorene, arsenene and PbI₂ (such as that of Sakano et al.), was worse: their hole barriers were 0.38 eV off (0.73 for phosphorene), and a change of channel 0.41 eV, against 0.73 for predicting none. Beyond those, only the dichalcogenides of Mo and W, PtSe₂, InSe and GaSe were compared. The other properties, the metallic compounds and most of the other contacts weren't.", "properties": {"electron barrier": {"bar": "missed, with an error of 0.23 eV in a change of contact in spectra, against 0.20 for predicting no change, though it met the bar in devices and, over all the spectra, for a change of channel", "least_change_taken_as_resolved": "0.45 eV"}, "hole barrier": {"bar": "missed, with an error of 0.23 eV in a change of contact in spectra, against 0.20 for predicting no change, though it met the bar in devices and, over all the spectra, for a change of channel", "least_change_taken_as_resolved": "0.45 eV"}}, "failed": {"a barrier's change between two contacts, against spectra": "an error in a change of 0.23 eV, against a bar of 0.40 and 0.20 for predicting no change, though it beat that against devices"}}, "limits": "This is an ideal, clean and static contact to an undoped sheet, unlike a metal that is evaporated straight onto one. The free sheet's edges are moved rigidly, which leaves out the contact's screening of the gap and the mixing of their states. Barriers read from transistors can be far lower. Only pure Fe, Co and Ni have spin, and no charge density wave is looked for. The sheet can shift one thin slab's work function by up to about 0.3 eV.", "definitions": "The electron barrier is the sheet's conduction edge less the Fermi level, and the hole barrier the Fermi level less its valence edge. The spacing is between the two facing planes of atoms. The work of separation parts the two without letting either relax.", "free_sheet": {"structure": "MoSi₂N₄ type (α₁)", "lattice_A": [2.892, 2.892], "ionisation_energy_eV": 5.548, "electron_affinity_eV": 2.854}, "values": {"electron_barrier_eV": 1.049, "hole_barrier_eV": 1.645, "work_function_of_slab_underside_eV": 4.132, "vacuum_level_change_on_adding_sheet_eV": -0.225, "rigid_work_of_separation_J_per_m2": 0.307, "spacing_between_outer_planes_A": 3.519}, "cells": [{"contact_thickness": "8 planes", "contact_strains": [0.0177, -0.0322], "area_A2": 115.88, "weight": 0.5, "values": {"electron_barrier_eV": 0.952, "hole_barrier_eV": 1.742, "work_function_of_slab_underside_eV": 3.989, "vacuum_level_change_on_adding_sheet_eV": -0.182, "rigid_work_of_separation_J_per_m2": 0.302, "spacing_between_outer_planes_A": 3.48}, "largest_force_eV_per_A": 0.008, "structure_from_learned_potential": {"cell_A": [[-8.676, 5.009, 0.0], [-10.121, -7.513, 0.0], [0.0, 0.0, 33.57]], "symbols": ["W", "N", "Si", "N", "N", "Si", "N", "W", "N", "Si", "N", "N", "Si", "N", "W", "N", "Si", "N", "N", "Si", "N", "W", "N", "Si", "N", "N", "Si", "N", "W", "N", "Si", "N", "N", "Si", "N", "W", "N", "Si", "N", "N", "Si", "N", "W", "N", "Si", "N", "N", "Si", "N", "W", "N", "Si", "N", "N", "Si", "N", "W", "N", "Si", "N", "N", "Si", "N", "W", "N", "Si", "N", "N", "Si", "N", "W", "N", "Si", "N", "N", "Si", "N", "W", "N", "Si", "N", "N", "Si", "N", "W", "N", "Si", "N", "N", "Si", "N", "W", "N", "Si", "N", "N", "Si", "N", "W", "N", "Si", "N", "N", "Si", "N", "W", "N", "Si", "N", "N", "Si", "N", "Sb", "Sb", "Sb", "Sb", "Sb", "Sb", "Sb", "Sb", "Sb", "Sb", "Sb", "Sb", "Sb", "Sb", "Sb", "Sb", "Sb", "Sb", "Sb", "Sb", "Sb", "Sb", "Sb", "Sb", "Sb", "Sb", "Sb", "Sb", "Sb", "Sb", "Sb", "Sb", "Sb", "Sb", "Sb", "Sb", "Sb", "Sb", "Sb", "Sb", "Sb", "Sb", "Sb", "Sb", "Sb", "Sb", "Sb", "Sb"], "positions_A": [[-34.477, -4.874, 23.065], [-34.478, -3.204, 24.335], [-34.479, -3.207, 26.061], [-33.032, -4.041, 26.569], [-34.478, -3.205, 21.793], [-34.476, -3.203, 20.07], [-33.029, -4.037, 19.563], [-30.14, -7.379, 23.066], [-30.141, -5.709, 24.336], [-30.141, -5.711, 26.062], [-28.694, -6.545, 26.57], [-30.139, -5.71, 21.796], [-30.137, -5.709, 20.074], [-28.691, -6.546, 19.568], [-31.586, -4.874, 23.065], [-31.587, -3.204, 24.335], [-31.587, -3.207, 26.061], [-30.141, -4.041, 26.57], [-31.586, -3.204, 21.794], [-31.583, -3.204, 20.072], [-30.136, -4.04, 19.568], [-33.032, -2.369, 23.064], [-33.033, -0.7, 24.334], [-33.033, -0.702, 26.061], [-31.587, -1.536, 26.569], [-33.032, -0.7, 21.792], [-33.031, -0.7, 20.067], [-31.582, -1.534, 19.564], [-27.248, -7.378, 23.066], [-27.248, -5.709, 24.335], [-27.249, -5.711, 26.062], [-25.802, -6.546, 26.569], [-27.248, -5.708, 21.796], [-27.246, -5.709, 20.074], [-25.803, -6.542, 19.564], [-28.694, -4.874, 23.067], [-28.695, -3.205, 24.336], [-28.695, -3.207, 26.062], [-27.248, -4.041, 26.569], [-28.694, -3.205, 21.797], [-28.693, -3.204, 20.077], [-27.249, -4.04, 19.564], [-30.14, -2.37, 23.067], [-30.141, -0.7, 24.336], [-30.141, -0.702, 26.062], [-28.695, -1.536, 26.57], [-30.14, -0.7, 21.797], [-30.139, -0.699, 20.076], [-28.693, -1.534, 19.569], [-25.802, -4.874, 23.064], [-25.803, -3.204, 24.334], [-25.803, -3.207, 26.061], [-24.357, -4.041, 26.568], [-25.802, -3.205, 21.792], [-25.799, -3.205, 20.068], [-24.353, -4.039, 19.56], [-27.247, -2.37, 23.066], [-27.249, -0.7, 24.335], [-27.249, -0.702, 26.062], [-25.803, -1.537, 26.569], [-27.248, -0.7, 21.795], [-27.245, -0.701, 20.072], [-25.802, -1.536, 19.559], [-28.694, 0.134, 23.066], [-28.695, 1.804, 24.336], [-28.695, 1.802, 26.062], [-27.249, 0.968, 26.569], [-28.693, 1.804, 21.796], [-28.691, 1.805, 20.074], [-27.246, 0.969, 19.565], [-22.911, -4.874, 23.065], [-22.912, -3.204, 24.334], [-22.911, -3.207, 26.061], [-21.465, -4.041, 26.569], [-22.91, -3.204, 21.794], [-22.91, -3.204, 20.072], [-21.462, -4.037, 19.568], [-24.356, -2.37, 23.064], [-24.357, -0.7, 24.334], [-24.357, -0.702, 26.06], [-22.911, -1.537, 26.569], [-24.357, -0.701, 21.792], [-24.356, -0.7, 20.068], [-22.907, -1.534, 19.564], [-25.802, 0.134, 23.065], [-25.802, 1.804, 24.335], [-25.803, 1.802, 26.061], [-24.357, 0.968, 26.569], [-25.802, 1.804, 21.795], [-25.799, 1.802, 20.074], [-24.354, 0.97, 19.565], [-21.464, -2.37, 23.065], [-21.466, -0.7, 24.335], [-21.466, -0.702, 26.061], [-20.019, -1.536, 26.57], [-21.464, -0.699, 21.795], [-21.461, -0.698, 20.072], [-20.016, -1.534, 19.569], [-22.911, 0.135, 23.064], [-22.911, 1.804, 24.334], [-22.912, 1.802, 26.061], [-21.465, 0.968, 26.569], [-22.91, 1.805, 21.793], [-22.91, 1.806, 20.07], [-21.462, 0.972, 19.564], [-18.572, -2.37, 23.067], [-18.573, -0.7, 24.336], [-18.574, -0.702, 26.062], [-17.127, -1.537, 26.569], [-18.572, -0.7, 21.797], [-18.57, -0.702, 20.077], [-17.126, -1.537, 19.565], [-9.349, 0.864, 16.154], [-4.763, 0.447, 16.157], [-0.187, 0.029, 16.154], [-14.401, -2.892, 16.152], [-9.835, -3.306, 16.16], [-5.248, -3.72, 16.154], [-8.111, -5.608, 16.15], [-12.206, -1.011, 16.145], [-7.629, -1.435, 16.15], [-3.042, -1.857, 16.148], [-7.144, 2.739, 16.152], [-12.686, -5.194, 16.144], [-6.828, 2.732, 13.282], [-12.371, -5.199, 13.282], [-7.792, -5.617, 13.282], [-11.889, -1.025, 13.282], [-7.31, -1.443, 13.282], [-2.732, -1.86, 13.282], [-5.581, -3.709, 13.284], [-9.678, 0.882, 13.284], [-5.099, 0.465, 13.284], [-0.521, 0.048, 13.284], [-14.739, -2.874, 13.284], [-10.16, -3.292, 13.284], [-14.621, -2.885, 9.866], [-10.042, -3.302, 9.866], [-5.463, -3.72, 9.866], [-9.56, 0.872, 9.866], [-4.981, 0.454, 9.866], [-0.402, 0.037, 9.866], [-3.252, -1.812, 9.862], [-7.349, 2.779, 9.862], [-12.892, -5.152, 9.862], [-8.313, -5.569, 9.862], [-12.41, -0.978, 9.862], [-7.831, -1.395, 9.862], [-12.292, -0.988, 7.008], [-7.713, -1.406, 7.008], [-3.134, -1.823, 7.008], [-7.231, 2.768, 7.008], [-12.773, -5.162, 7.008], [-8.195, -5.58, 7.008], [-0.923, 0.084, 7.0], [-15.141, -2.838, 7.0], [-10.563, -3.255, 7.0], [-5.984, -3.672, 7.0], [-10.081, 0.919, 7.0], [-5.502, 0.501, 7.0]]}, "structure_after_dft": {"cell_A": [[-8.676, 5.009, 0.0], [-10.121, -7.513, 0.0], [0.0, 0.0, 33.57]], "symbols": ["W", "N", "Si", "N", "N", "Si", "N", "W", "N", "Si", "N", "N", "Si", "N", "W", "N", "Si", "N", "N", "Si", "N", "W", "N", "Si", "N", "N", "Si", "N", "W", "N", "Si", "N", "N", "Si", "N", "W", "N", "Si", "N", "N", "Si", "N", "W", "N", "Si", "N", "N", "Si", "N", "W", "N", "Si", "N", "N", "Si", "N", "W", "N", "Si", "N", "N", "Si", "N", "W", "N", "Si", "N", "N", "Si", "N", "W", "N", "Si", "N", "N", "Si", "N", "W", "N", "Si", "N", "N", "Si", "N", "W", "N", "Si", "N", "N", "Si", "N", "W", "N", "Si", "N", "N", "Si", "N", "W", "N", "Si", "N", "N", "Si", "N", "W", "N", "Si", "N", "N", "Si", "N", "Sb", "Sb", "Sb", "Sb", "Sb", "Sb", "Sb", "Sb", "Sb", "Sb", "Sb", "Sb", "Sb", "Sb", "Sb", "Sb", "Sb", "Sb", "Sb", "Sb", "Sb", "Sb", "Sb", "Sb", "Sb", "Sb", "Sb", "Sb", "Sb", "Sb", "Sb", "Sb", "Sb", "Sb", "Sb", "Sb", "Sb", "Sb", "Sb", "Sb", "Sb", "Sb", "Sb", "Sb", "Sb", "Sb", "Sb", "Sb"], "positions_A": [[-34.49, -4.888, 23.112], [-34.49, -3.218, 24.363], [-34.491, -3.218, 26.097], [-33.045, -4.053, 26.591], [-34.491, -3.218, 21.861], [-34.491, -3.217, 20.127], [-33.044, -4.05, 19.638], [-30.152, -7.392, 23.114], [-30.153, -5.723, 24.364], [-30.153, -5.723, 26.098], [-28.707, -6.558, 26.592], [-30.153, -5.722, 21.863], [-30.153, -5.723, 20.129], [-28.706, -6.56, 19.646], [-31.599, -4.888, 23.113], [-31.599, -3.218, 24.364], [-31.599, -3.218, 26.098], [-30.153, -4.053, 26.592], [-31.598, -3.218, 21.864], [-31.598, -3.218, 20.13], [-30.152, -4.054, 19.636], [-33.045, -2.383, 23.112], [-33.045, -0.714, 24.363], [-33.045, -0.714, 26.097], [-31.599, -1.549, 26.591], [-33.045, -0.714, 21.86], [-33.045, -0.714, 20.124], [-31.596, -1.549, 19.64], [-27.261, -7.392, 23.114], [-27.26, -5.723, 24.364], [-27.261, -5.723, 26.098], [-25.815, -6.558, 26.591], [-27.261, -5.722, 21.863], [-27.261, -5.723, 20.13], [-25.817, -6.557, 19.635], [-28.707, -4.888, 23.114], [-28.707, -3.218, 24.364], [-28.707, -3.218, 26.098], [-27.261, -4.053, 26.591], [-28.707, -3.22, 21.864], [-28.708, -3.219, 20.13], [-27.262, -4.053, 19.635], [-30.153, -2.384, 23.114], [-30.153, -0.714, 24.364], [-30.153, -0.714, 26.098], [-28.707, -1.549, 26.592], [-30.153, -0.712, 21.865], [-30.152, -0.713, 20.133], [-28.708, -1.549, 19.649], [-25.815, -4.888, 23.112], [-25.815, -3.218, 24.363], [-25.815, -3.218, 26.098], [-24.369, -4.053, 26.591], [-25.815, -3.218, 21.86], [-25.814, -3.218, 20.125], [-24.368, -4.052, 19.633], [-27.261, -2.384, 23.113], [-27.261, -0.714, 24.364], [-27.261, -0.714, 26.098], [-25.815, -1.549, 26.591], [-27.26, -0.714, 21.864], [-27.26, -0.714, 20.131], [-25.816, -1.549, 19.633], [-28.707, 0.121, 23.114], [-28.707, 1.79, 24.364], [-28.707, 1.79, 26.098], [-27.261, 0.956, 26.591], [-28.707, 1.79, 21.862], [-28.707, 1.791, 20.127], [-27.261, 0.954, 19.637], [-22.924, -4.888, 23.113], [-22.923, -3.218, 24.364], [-22.923, -3.218, 26.098], [-21.477, -4.053, 26.592], [-22.923, -3.219, 21.862], [-22.923, -3.218, 20.129], [-21.478, -4.053, 19.636], [-24.369, -2.384, 23.112], [-24.369, -0.714, 24.363], [-24.369, -0.714, 26.098], [-22.923, -1.549, 26.592], [-24.37, -0.714, 21.862], [-24.37, -0.714, 20.128], [-22.921, -1.547, 19.644], [-25.815, 0.121, 23.113], [-25.814, 1.79, 24.364], [-25.815, 1.79, 26.098], [-24.369, 0.956, 26.591], [-25.815, 1.79, 21.862], [-25.815, 1.79, 20.128], [-24.37, 0.955, 19.636], [-21.477, -2.384, 23.113], [-21.478, -0.714, 24.364], [-21.477, -0.714, 26.098], [-20.031, -1.549, 26.592], [-21.476, -0.712, 21.865], [-21.476, -0.712, 20.132], [-20.032, -1.547, 19.641], [-22.923, 0.121, 23.113], [-22.924, 1.791, 24.363], [-22.923, 1.79, 26.097], [-21.478, 0.956, 26.591], [-22.923, 1.791, 21.86], [-22.924, 1.792, 20.124], [-21.476, 0.956, 19.635], [-18.585, -2.384, 23.114], [-18.585, -0.714, 24.364], [-18.585, -0.714, 26.098], [-17.139, -1.549, 26.591], [-18.585, -0.715, 21.865], [-18.585, -0.716, 20.132], [-17.14, -1.55, 19.635], [-9.332, 0.876, 16.153], [-4.761, 0.454, 16.157], [-0.178, 0.038, 16.158], [-14.395, -2.885, 16.161], [-9.822, -3.293, 16.155], [-5.242, -3.715, 16.161], [-8.152, -5.599, 15.904], [-12.248, -1.009, 15.901], [-7.666, -1.428, 15.901], [-3.089, -1.846, 15.902], [-7.183, 2.749, 15.902], [-12.73, -5.187, 15.902], [-6.828, 2.732, 13.024], [-12.371, -5.199, 13.024], [-7.792, -5.617, 13.024], [-11.889, -1.025, 13.024], [-7.31, -1.443, 13.024], [-2.732, -1.86, 13.024], [-5.581, -3.709, 13.248], [-9.678, 0.882, 13.248], [-5.099, 0.465, 13.248], [-0.521, 0.048, 13.248], [-14.739, -2.874, 13.248], [-10.16, -3.292, 13.248], [-14.621, -2.885, 9.948], [-10.042, -3.302, 9.948], [-5.463, -3.72, 9.948], [-9.56, 0.872, 9.948], [-4.981, 0.454, 9.948], [-0.402, 0.037, 9.948], [-3.252, -1.812, 9.704], [-7.349, 2.779, 9.704], [-12.892, -5.152, 9.704], [-8.313, -5.569, 9.704], [-12.41, -0.978, 9.704], [-7.831, -1.395, 9.704], [-12.292, -0.988, 6.799], [-7.713, -1.406, 6.799], [-3.134, -1.823, 6.799], [-7.231, 2.768, 6.799], [-12.773, -5.162, 6.799], [-8.195, -5.58, 6.799], [-0.923, 0.084, 7.06], [-15.141, -2.838, 7.06], [-10.563, -3.255, 7.06], [-5.984, -3.672, 7.06], [-10.081, 0.919, 7.06], [-5.502, 0.501, 7.06]]}}, {"contact_thickness": "10 planes", "contact_strains": [0.0177, -0.0322], "area_A2": 115.88, "weight": 0.5, "values": {"electron_barrier_eV": 1.145, "hole_barrier_eV": 1.549, "work_function_of_slab_underside_eV": 4.274, "vacuum_level_change_on_adding_sheet_eV": -0.268, "rigid_work_of_separation_J_per_m2": 0.311, "spacing_between_outer_planes_A": 3.557}, "largest_force_eV_per_A": 0.005, "structure_from_learned_potential": {"cell_A": [[-8.676, 5.009, 0.0], [-10.121, -7.513, 0.0], [0.0, 0.0, 36.716]], "symbols": ["W", "N", "Si", "N", "N", "Si", "N", "W", "N", "Si", "N", "N", "Si", "N", "W", "N", "Si", "N", "N", "Si", "N", "W", "N", "Si", "N", "N", "Si", "N", "W", "N", "Si", "N", "N", "Si", "N", "W", "N", "Si", "N", "N", "Si", "N", "W", "N", "Si", "N", "N", "Si", "N", "W", "N", "Si", "N", "N", "Si", "N", "W", "N", "Si", "N", "N", "Si", "N", "W", "N", "Si", "N", "N", "Si", "N", "W", "N", "Si", "N", "N", "Si", "N", "W", "N", "Si", "N", "N", "Si", "N", "W", "N", "Si", "N", "N", "Si", "N", "W", "N", "Si", "N", "N", "Si", "N", "W", "N", "Si", "N", "N", "Si", "N", "W", "N", "Si", "N", "N", "Si", "N", "Sb", "Sb", "Sb", "Sb", "Sb", "Sb", "Sb", "Sb", "Sb", "Sb", "Sb", "Sb", "Sb", "Sb", "Sb", "Sb", "Sb", "Sb", "Sb", "Sb", "Sb", "Sb", "Sb", "Sb", "Sb", "Sb", "Sb", "Sb", "Sb", "Sb", "Sb", "Sb", "Sb", "Sb", "Sb", "Sb", "Sb", "Sb", "Sb", "Sb", "Sb", "Sb", "Sb", "Sb", "Sb", "Sb", "Sb", "Sb", "Sb", "Sb", "Sb", "Sb", "Sb", "Sb", "Sb", "Sb", "Sb", "Sb", "Sb", "Sb"], "positions_A": [[-34.48, -4.874, 26.211], [-34.481, -3.204, 27.481], [-34.481, -3.206, 29.207], [-33.035, -4.041, 29.716], [-34.48, -3.204, 24.94], [-34.479, -3.203, 23.216], [-33.033, -4.036, 22.71], [-30.143, -7.378, 26.213], [-30.144, -5.709, 27.482], [-30.143, -5.711, 29.209], [-28.697, -6.545, 29.716], [-30.142, -5.709, 24.943], [-30.14, -5.709, 23.22], [-28.695, -6.546, 22.715], [-31.589, -4.874, 26.211], [-31.59, -3.204, 27.481], [-31.59, -3.206, 29.208], [-30.143, -4.04, 29.716], [-31.588, -3.204, 24.941], [-31.586, -3.204, 23.218], [-30.139, -4.04, 22.714], [-33.034, -2.369, 26.21], [-33.035, -0.7, 27.481], [-33.035, -0.702, 29.207], [-31.589, -1.536, 29.716], [-33.034, -0.699, 24.938], [-33.034, -0.7, 23.211], [-31.585, -1.534, 22.712], [-27.25, -7.378, 26.212], [-27.251, -5.709, 27.482], [-27.251, -5.711, 29.208], [-25.805, -6.545, 29.716], [-27.251, -5.708, 24.942], [-27.249, -5.709, 23.219], [-25.806, -6.542, 22.711], [-28.696, -4.874, 26.213], [-28.697, -3.204, 27.482], [-28.697, -3.206, 29.209], [-27.251, -4.04, 29.716], [-28.697, -3.204, 24.944], [-28.696, -3.204, 23.221], [-27.252, -4.039, 22.712], [-30.143, -2.369, 26.213], [-30.144, -0.7, 27.482], [-30.144, -0.702, 29.208], [-28.697, -1.536, 29.716], [-30.142, -0.699, 24.943], [-30.142, -0.698, 23.221], [-28.697, -1.534, 22.715], [-25.804, -4.874, 26.211], [-25.805, -3.204, 27.481], [-25.806, -3.206, 29.207], [-24.359, -4.041, 29.715], [-25.805, -3.204, 24.938], [-25.802, -3.205, 23.213], [-24.356, -4.039, 22.707], [-27.25, -2.37, 26.212], [-27.251, -0.7, 27.482], [-27.251, -0.702, 29.208], [-25.805, -1.536, 29.716], [-27.25, -0.7, 24.941], [-27.248, -0.701, 23.217], [-25.804, -1.536, 22.707], [-28.696, 0.135, 26.213], [-28.698, 1.804, 27.482], [-28.698, 1.803, 29.208], [-27.251, 0.968, 29.716], [-28.697, 1.804, 24.942], [-28.694, 1.805, 23.218], [-27.249, 0.968, 22.713], [-22.914, -4.874, 26.211], [-22.914, -3.204, 27.481], [-22.914, -3.206, 29.207], [-21.468, -4.04, 29.716], [-22.913, -3.204, 24.94], [-22.913, -3.204, 23.217], [-21.465, -4.037, 22.713], [-24.359, -2.369, 26.21], [-24.36, -0.7, 27.481], [-24.36, -0.702, 29.207], [-22.913, -1.536, 29.716], [-24.36, -0.7, 24.939], [-24.359, -0.7, 23.214], [-22.91, -1.533, 22.713], [-25.804, 0.135, 26.212], [-25.805, 1.804, 27.482], [-25.805, 1.802, 29.208], [-24.359, 0.968, 29.715], [-25.805, 1.805, 24.942], [-25.802, 1.802, 23.218], [-24.358, 0.97, 22.711], [-21.467, -2.37, 26.212], [-21.468, -0.7, 27.482], [-21.468, -0.702, 29.208], [-20.022, -1.536, 29.716], [-21.467, -0.699, 24.942], [-21.464, -0.698, 23.218], [-20.019, -1.534, 22.716], [-22.913, 0.135, 26.21], [-22.914, 1.804, 27.481], [-22.914, 1.802, 29.207], [-21.468, 0.968, 29.716], [-22.912, 1.805, 24.939], [-22.912, 1.806, 23.213], [-21.464, 0.972, 22.712], [-18.575, -2.37, 26.213], [-18.576, -0.7, 27.482], [-18.576, -0.702, 29.209], [-17.129, -1.536, 29.716], [-18.574, -0.7, 24.944], [-18.573, -0.702, 23.222], [-17.128, -1.536, 22.712], [-9.329, 0.867, 19.273], [-4.75, 0.448, 19.277], [-0.172, 0.03, 19.278], [-14.387, -2.891, 19.274], [-9.817, -3.302, 19.281], [-5.24, -3.717, 19.275], [-8.125, -5.608, 19.242], [-12.224, -1.011, 19.237], [-7.64, -1.434, 19.242], [-3.061, -1.858, 19.24], [-7.156, 2.74, 19.243], [-12.699, -5.196, 19.234], [-6.828, 2.732, 16.314], [-12.371, -5.199, 16.314], [-7.792, -5.617, 16.314], [-11.889, -1.025, 16.314], [-7.31, -1.443, 16.314], [-2.732, -1.86, 16.314], [-5.581, -3.709, 16.324], [-9.678, 0.882, 16.324], [-5.099, 0.465, 16.324], [-0.521, 0.048, 16.324], [-14.739, -2.874, 16.324], [-10.16, -3.292, 16.324], [-14.621, -2.885, 13.167], [-10.042, -3.302, 13.167], [-5.463, -3.72, 13.167], [-9.56, 0.872, 13.167], [-4.981, 0.454, 13.167], [-0.402, 0.037, 13.167], [-3.252, -1.812, 13.11], [-7.349, 2.779, 13.11], [-12.892, -5.152, 13.11], [-8.313, -5.569, 13.11], [-12.41, -0.978, 13.11], [-7.831, -1.395, 13.11], [-12.292, -0.988, 9.976], [-7.713, -1.406, 9.976], [-3.134, -1.823, 9.976], [-7.231, 2.768, 9.976], [-12.773, -5.162, 9.976], [-8.195, -5.58, 9.976], [-0.923, 0.084, 9.987], [-15.141, -2.838, 9.987], [-10.563, -3.255, 9.987], [-5.984, -3.672, 9.987], [-10.081, 0.919, 9.987], [-5.502, 0.501, 9.987], [-9.962, 0.908, 7.056], [-5.384, 0.491, 7.056], [-0.805, 0.073, 7.056], [-15.023, -2.848, 7.056], [-10.444, -3.266, 7.056], [-5.866, -3.683, 7.056], [-8.715, -5.532, 7.0], [-12.812, -0.941, 7.0], [-8.233, -1.358, 7.0], [-3.655, -1.776, 7.0], [-7.751, 2.816, 7.0], [-13.294, -5.115, 7.0]]}, "structure_after_dft": {"cell_A": [[-8.676, 5.009, 0.0], [-10.121, -7.513, 0.0], [0.0, 0.0, 36.716]], "symbols": ["W", "N", "Si", "N", "N", "Si", "N", "W", "N", "Si", "N", "N", "Si", "N", "W", "N", "Si", "N", "N", "Si", "N", "W", "N", "Si", "N", "N", "Si", "N", "W", "N", "Si", "N", "N", "Si", "N", "W", "N", "Si", "N", "N", "Si", "N", "W", "N", "Si", "N", "N", "Si", "N", "W", "N", "Si", "N", "N", "Si", "N", "W", "N", "Si", "N", "N", "Si", "N", "W", "N", "Si", "N", "N", "Si", "N", "W", "N", "Si", "N", "N", "Si", "N", "W", "N", "Si", "N", "N", "Si", "N", "W", "N", "Si", "N", "N", "Si", "N", "W", "N", "Si", "N", "N", "Si", "N", "W", "N", "Si", "N", "N", "Si", "N", "W", "N", "Si", "N", "N", "Si", "N", "Sb", "Sb", "Sb", "Sb", "Sb", "Sb", "Sb", "Sb", "Sb", "Sb", "Sb", "Sb", "Sb", "Sb", "Sb", "Sb", "Sb", "Sb", "Sb", "Sb", "Sb", "Sb", "Sb", "Sb", "Sb", "Sb", "Sb", "Sb", "Sb", "Sb", "Sb", "Sb", "Sb", "Sb", "Sb", "Sb", "Sb", "Sb", "Sb", "Sb", "Sb", "Sb", "Sb", "Sb", "Sb", "Sb", "Sb", "Sb", "Sb", "Sb", "Sb", "Sb", "Sb", "Sb", "Sb", "Sb", "Sb", "Sb", "Sb", "Sb"], "positions_A": [[-34.492, -4.887, 26.234], [-34.492, -3.218, 27.485], [-34.492, -3.218, 29.219], [-33.046, -4.052, 29.713], [-34.493, -3.217, 24.982], [-34.493, -3.217, 23.248], [-33.046, -4.05, 22.758], [-30.154, -7.392, 26.236], [-30.155, -5.722, 27.486], [-30.154, -5.722, 29.22], [-28.708, -6.556, 29.714], [-30.154, -5.722, 24.985], [-30.154, -5.722, 23.251], [-28.708, -6.559, 22.764], [-31.601, -4.887, 26.235], [-31.601, -3.217, 27.485], [-31.6, -3.217, 29.219], [-30.154, -4.052, 29.714], [-31.6, -3.217, 24.984], [-31.6, -3.217, 23.25], [-30.154, -4.053, 22.76], [-33.046, -2.382, 26.234], [-33.047, -0.713, 27.485], [-33.046, -0.713, 29.219], [-31.6, -1.548, 29.713], [-33.046, -0.713, 24.982], [-33.047, -0.713, 23.246], [-31.598, -1.548, 22.76], [-27.262, -7.392, 26.235], [-27.262, -5.722, 27.486], [-27.262, -5.722, 29.22], [-25.816, -6.557, 29.713], [-27.263, -5.722, 24.985], [-27.263, -5.723, 23.252], [-25.818, -6.556, 22.756], [-28.708, -4.887, 26.236], [-28.708, -3.218, 27.486], [-28.708, -3.217, 29.22], [-27.262, -4.052, 29.713], [-28.709, -3.218, 24.986], [-28.709, -3.218, 23.253], [-27.264, -4.053, 22.76], [-30.154, -2.383, 26.236], [-30.155, -0.713, 27.486], [-30.154, -0.713, 29.22], [-28.708, -1.548, 29.714], [-30.154, -0.713, 24.986], [-30.154, -0.713, 23.253], [-28.709, -1.548, 22.765], [-25.816, -4.887, 26.234], [-25.816, -3.218, 27.485], [-25.816, -3.218, 29.219], [-24.371, -4.052, 29.713], [-25.816, -3.217, 24.982], [-25.816, -3.218, 23.247], [-24.37, -4.052, 22.755], [-27.262, -2.383, 26.235], [-27.262, -0.713, 27.486], [-27.262, -0.713, 29.22], [-25.816, -1.548, 29.713], [-27.262, -0.713, 24.985], [-27.262, -0.714, 23.251], [-25.817, -1.548, 22.755], [-28.708, 0.122, 26.236], [-28.709, 1.791, 27.486], [-28.708, 1.792, 29.22], [-27.262, 0.957, 29.713], [-28.708, 1.791, 24.985], [-28.708, 1.792, 23.25], [-27.263, 0.955, 22.76], [-22.925, -4.887, 26.235], [-22.925, -3.217, 27.485], [-22.925, -3.217, 29.219], [-21.479, -4.052, 29.714], [-22.925, -3.218, 24.984], [-22.925, -3.217, 23.251], [-21.479, -4.052, 22.762], [-24.371, -2.383, 26.234], [-24.371, -0.713, 27.485], [-24.371, -0.713, 29.219], [-22.925, -1.548, 29.713], [-24.371, -0.713, 24.983], [-24.372, -0.713, 23.248], [-22.924, -1.547, 22.762], [-25.816, 0.122, 26.235], [-25.816, 1.791, 27.485], [-25.816, 1.791, 29.219], [-24.371, 0.956, 29.713], [-25.817, 1.791, 24.984], [-25.817, 1.79, 23.25], [-24.371, 0.956, 22.757], [-21.479, -2.382, 26.235], [-21.479, -0.713, 27.486], [-21.479, -0.713, 29.22], [-20.033, -1.548, 29.714], [-21.478, -0.712, 24.985], [-21.478, -0.712, 23.251], [-20.033, -1.548, 22.76], [-22.925, 0.122, 26.234], [-22.925, 1.792, 27.485], [-22.925, 1.791, 29.219], [-21.479, 0.957, 29.713], [-22.925, 1.792, 24.982], [-22.926, 1.792, 23.247], [-21.478, 0.958, 22.76], [-18.587, -2.383, 26.235], [-18.587, -0.713, 27.486], [-18.587, -0.713, 29.22], [-17.141, -1.548, 29.713], [-18.587, -0.714, 24.986], [-18.588, -0.715, 23.252], [-17.142, -1.55, 22.759], [-9.316, 0.874, 19.197], [-4.741, 0.453, 19.202], [-0.159, 0.038, 19.203], [-14.378, -2.887, 19.206], [-9.801, -3.297, 19.2], [-5.224, -3.718, 19.206], [-8.136, -5.594, 19.157], [-12.236, -1.004, 19.156], [-7.651, -1.422, 19.157], [-3.075, -1.843, 19.154], [-7.169, 2.753, 19.158], [-12.715, -5.182, 19.156], [-6.828, 2.732, 16.243], [-12.371, -5.199, 16.243], [-7.792, -5.617, 16.243], [-11.889, -1.025, 16.243], [-7.31, -1.443, 16.243], [-2.732, -1.86, 16.243], [-5.581, -3.709, 16.26], [-9.678, 0.882, 16.26], [-5.099, 0.465, 16.26], [-0.521, 0.048, 16.26], [-14.739, -2.874, 16.26], [-10.16, -3.292, 16.26], [-14.621, -2.885, 13.14], [-10.042, -3.302, 13.14], [-5.463, -3.72, 13.14], [-9.56, 0.872, 13.14], [-4.981, 0.454, 13.14], [-0.402, 0.037, 13.14], [-3.252, -1.812, 13.044], [-7.349, 2.779, 13.044], [-12.892, -5.152, 13.044], [-8.313, -5.569, 13.044], [-12.41, -0.978, 13.044], [-7.831, -1.395, 13.044], [-12.292, -0.988, 9.92], [-7.713, -1.406, 9.92], [-3.134, -1.823, 9.92], [-7.231, 2.768, 9.92], [-12.773, -5.162, 9.92], [-8.195, -5.58, 9.92], [-0.923, 0.084, 9.971], [-15.141, -2.838, 9.971], [-10.563, -3.255, 9.971], [-5.984, -3.672, 9.971], [-10.081, 0.919, 9.971], [-5.502, 0.501, 9.971], [-9.962, 0.908, 7.069], [-5.384, 0.491, 7.069], [-0.805, 0.073, 7.069], [-15.023, -2.848, 7.069], [-10.444, -3.266, 7.069], [-5.866, -3.683, 7.069], [-8.715, -5.532, 6.952], [-12.812, -0.941, 6.952], [-8.233, -1.358, 6.952], [-3.655, -1.776, 6.952], [-7.751, 2.816, 6.952], [-13.294, -5.115, 6.952]]}}], "run_times": ["starting structure from the learned potential PET-MAD, 2 runs (160 to 172 atoms): 72 to 96 s each on 16 vCPUs (AMD EPYC).", "r²SCAN+rVV10 relaxation in our DFT code, 2 runs (160 to 172 atoms): 1,196 to 1,283 s each on 60 vCPUs (AMD EPYC).", "r²SCAN+rVV10 single point in our DFT code, 2 runs (160 to 172 atoms): 313 to 394 s each on 60 vCPUs (AMD EPYC).", "r²SCAN+rVV10 single points on the whole and its two parts in our DFT code, 2 runs (160 to 172 atoms): 205 to 339 s each on 60 vCPUs (AMD EPYC)."]}